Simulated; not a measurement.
{"material": "amorphous SiO₂/largely crystalline HfO₂ with an oxide layer of 75% Th and 25% Al", "family": "dipole layers between amorphous silica and largely crystalline hafnia", "design": {"dopant": "Th", "codopant": "Al", "share": 25}, "added_cations_1e14_per_cm2": {"Al": 1.81, "Th": 5.44}, "method": "Learned potentials made this structure. NEP89 quenched the two films, and PET-MAD relaxed them, and then, with every mass set to 25 u, melted the middle of the stack at 5000 K, held it at 3200 K for 4.5 ps, cooled it to 1400 K in 9 ps and then to 100 K, and relaxed it. r²SCAN at 500 eV (PAW, Γ point, dipole correction) then relaxed it for up to 12 steps, towards 0.12 eV/Å. Atoms tagged 0 stayed where the potentials put them, and those tagged 2 moved as one body. The undoped stacks' and crystalline oxides' values were calculated beforehand in the DFT code, with the same PAW files. A threshold shift is the vacuum step of a blank, which is the same stack with a layer of HfO₂, less this stack's.", "check_against_measurements": "This method missed its check: for six elements, differences between mean shifts were 0.32 V off, where 0.25 was allowed and predicting no change gives 0.44. That supports a large change's direction, and not its size. The other quantities are unchecked. Measured with Al alone, in other stacks: +40 mV for each 10¹⁴/cm² (Suarez-Segovia et al., IEEE Electron Device Letters), and +0.12 V for 0.56 nm of its oxide (Zheng et al., IEEE Transactions on Electron Devices, 2022). No measured shift was compared for Th.", "limits": "There is no silicon channel, gate metal or fixed charge, and the layer was put at the interface by hand. The potentials have no explicit long-range electrostatics. PET-MAD's energies favour large dipoles more than r²SCAN's do, so it probably exaggerates differences between layers. The slab's free faces can set its gap. The melt's height is fixed by an assumed volume for each oxide, which the added thickness mostly repeats.", "note": "This is one small glass. Its step scatters from glass to glass by 0.6 to 1.2 V, depending on the layer, so only the mean of many is a prediction. A state's shares are as the DFT code divides it among the atoms, and another division would give other shares.", "zero_of_the_shifts": "The blank only adds HfO₂ to HfO₂, which should shift nothing, yet its vacuum step lies 0.26 ± 0.05 V from that of the stack with no layer, for an unknown cause. So the zero of these shifts is unsure by about that much, and those from the blank were mostly more negative than the measured ones. This layer's mean shift is negative from the blank and positive from the stack with no layer, so the calculation doesn't show which way it moves a threshold.", "threshold_shift_of_all_cells_V": {"mean": -0.252, "standard_error": 0.064, "cells": 127, "mean_from_the_stack_with_no_layer": 0.019}, "r2SCAN": {"vacuum_step_hafnia_less_silica_eV": -2.935, "slab_gap_eV": 2.515, "highest_filled_state_shares": {"O": 0.93, "Si": 0.07, "Hf": 0.0, "Al": 0.0, "Th": 0.0}, "lowest_empty_state_shares": {"O": 0.4, "Si": 0.0, "Hf": 0.6, "Al": 0.0, "Th": 0.0}, "threshold_shift_V": 1.35, "largest_force_left_eV_per_angstrom": 0.096, "dopants": {"Al": {"effective_coordination_number": 4.41, "oxygen_bond_angstrom": 1.828, "share_of_its_oxygens_on_Si": 0.44, "share_of_its_oxygens_on_Hf": 0.56}, "Th": {"effective_coordination_number": 5.64, "oxygen_bond_angstrom": 2.34, "share_of_its_oxygens_on_Si": 0.44, "share_of_its_oxygens_on_Hf": 0.56}}, "Si_O_Si_bridges": 40, "oxygens_on_one_Si": 16, "O_O_bonds": 0}, "structure_from_the_learned_potentials": {"cell_angstrom": [10.5, 10.5, 29.0], "elements": "O O Si O O O O Si O O O Si O O O Si O Si Si O O O O O O O Si O Si Si O O O Si O O Si O Si O Si O O O O Si O O Si O Si O O O O Si O O Si O O Si Si O O Si Si O Si Si O O O Hf O Hf O Hf Hf Hf Hf Hf O O O O O Hf O O O O O O O Hf O Hf O Hf O Hf O O Hf O Hf O Hf O O O Hf O O O O Hf O O O O O Hf O Hf Hf O O O Hf O Hf O O O O Hf O Hf O O O O Al O Th O Th Th O Al Th O O O O O O O Th O O O O Th O", "tags": "01110110011110011111010011011001010100000110011000001100011110110000110111122212122222121112121122212221112212111122212212121121121111112222212111111111111111111111111", "positions_angstrom": [[8.967, 6.445, 8.065], [3.126, 8.482, 13.772], [2.783, 2.727, 11.44], [5.046, 6.959, 9.459], [9.405, 0.626, 7.951], [2.111, 0.549, 14.124], [9.154, 4.937, 10.191], [9.169, 3.607, 6.196], [5.308, 5.463, 5.237], [4.046, 5.141, 15.428], [7.364, 9.934, 13.566], [8.565, 6.236, 14.039], [5.794, 9.457, 10.37], [7.286, 8.563, 7.828], [1.901, 3.538, 7.478], [1.8, 9.518, 13.73], [8.24, 0.103, 10.207], [2.088, 4.35, 8.862], [9.565, 10.361, 9.351], [2.742, 9.642, 9.665], [4.008, 9.13, 7.317], [2.117, 3.172, 12.87], [6.119, 5.39, 7.669], [0.86, 5.498, 8.738], [3.611, 4.852, 9.152], [6.775, 0.872, 7.791], [3.455, 10.267, 8.313], [6.889, 4.066, 11.414], [1.776, 10.352, 10.778], [6.698, 5.622, 6.118], [3.082, 10.198, 5.155], [0.403, 0.33, 10.118], [2.336, 0.606, 7.489], [7.958, 0.952, 13.229], [7.866, 4.524, 5.77], [6.693, 1.546, 12.316], [9.377, 0.523, 6.324], [7.292, 7.122, 5.762], [1.704, 3.716, 5.875], [3.676, 7.601, 5.022], [1.979, 0.696, 5.894], [1.486, 9.447, 12.107], [9.316, 3.68, 12.487], [3.804, 6.419, 7.202], [4.608, 0.813, 8.835], [7.331, 8.791, 14.806], [4.44, 2.932, 11.676], [8.884, 2.026, 5.871], [8.414, 7.812, 8.739], [9.402, 3.874, 7.781], [4.685, 5.792, 8.393], [0.396, 0.261, 5.746], [1.968, 3.406, 10.21], [9.493, 0.952, 12.792], [2.661, 4.949, 5.312], [9.754, 5.168, 8.686], [0.123, 4.007, 5.513], [8.157, 5.981, 12.521], [6.042, 2.703, 11.319], [5.576, 7.552, 11.951], [7.567, 7.469, 10.09], [7.172, 8.71, 6.194], [8.402, 4.653, 11.588], [4.988, 3.075, 7.301], [8.358, 9.813, 5.825], [4.127, 9.036, 5.701], [3.829, 6.07, 5.619], [2.122, 2.226, 5.318], [6.009, 7.812, 10.418], [5.607, 1.942, 8.108], [5.762, 9.239, 5.528], [9.687, 8.751, 9.04], [9.436, 2.253, 18.833], [0.41, 2.395, 17.334], [5.579, 9.935, 18.19], [3.821, 9.492, 22.444], [0.319, 5.611, 23.924], [2.068, 1.656, 23.547], [7.362, 8.481, 18.362], [7.316, 4.248, 22.454], [5.577, 5.834, 19.721], [2.069, 6.908, 23.552], [9.059, 5.659, 21.972], [7.321, 8.056, 23.978], [9.057, 0.408, 21.96], [0.319, 8.054, 23.974], [4.003, 1.736, 19.875], [0.318, 4.245, 22.449], [7.453, 9.481, 16.255], [0.401, 7.07, 19.49], [5.872, 8.176, 14.566], [5.572, 8.378, 22.163], [7.105, 1.748, 19.446], [2.068, 5.658, 21.968], [8.807, 7.337, 17.475], [3.992, 8.476, 18.403], [7.316, 2.803, 23.976], [7.318, 9.494, 22.444], [9.065, 3.132, 22.16], [8.966, 0.564, 19.852], [9.068, 8.378, 22.16], [0.317, 9.493, 22.445], [7.313, 0.361, 23.918], [0.279, 4.629, 20.416], [9.239, 6.013, 19.898], [0.325, 10.295, 20.287], [9.064, 1.658, 23.546], [5.567, 3.132, 22.162], [2.224, 0.426, 19.846], [5.57, 5.66, 21.97], [7.226, 4.418, 20.204], [3.176, 7.847, 16.71], [5.916, 4.662, 16.137], [5.689, 7.303, 18.117], [3.82, 0.358, 23.917], [2.07, 3.129, 22.157], [0.319, 2.802, 23.969], [3.597, 3.291, 18.566], [5.566, 0.409, 21.958], [3.819, 8.053, 23.974], [7.294, 9.738, 20.278], [2.069, 8.379, 22.16], [3.894, 9.675, 20.281], [5.57, 6.907, 23.556], [8.991, 9.793, 18.364], [9.506, 5.567, 16.531], [5.566, 1.654, 23.547], [3.67, 6.963, 19.671], [5.742, 3.148, 14.952], [0.31, 0.361, 23.916], [5.592, 0.542, 19.909], [5.146, 4.698, 18.102], [1.926, 5.747, 19.831], [7.447, 7.038, 19.866], [0.724, 6.58, 16.645], [1.846, 2.005, 18.697], [7.315, 5.612, 23.934], [9.067, 6.909, 23.556], [3.815, 2.801, 23.976], [3.819, 4.245, 22.451], [2.066, 0.406, 21.964], [10.022, 5.662, 14.454], [3.818, 5.611, 23.926], [1.679, 2.894, 15.736], [6.68, 0.238, 9.462], [8.062, 1.723, 14.668], [0.284, 8.941, 17.148], [3.848, 4.483, 20.318], [5.028, 9.403, 12.924], [6.459, 1.276, 16.271], [2.1, 4.587, 18.235], [7.896, 3.336, 18.839], [10.421, 2.616, 13.988], [8.557, 7.811, 14.439], [8.968, 4.798, 18.344], [2.177, 9.595, 18.335], [5.004, 0.549, 14.678], [2.669, 1.114, 11.305], [7.628, 5.585, 15.308], [4.331, 2.224, 16.99], [3.538, 2.368, 14.717], [0.127, 0.646, 16.581], [9.778, 3.582, 16.136], [6.254, 2.112, 9.825], [0.904, 8.719, 14.844], [2.429, 6.64, 15.176], [7.082, 3.269, 17.22]]}, "structure_after_r2SCAN": {"cell_angstrom": [10.5, 10.5, 29.0], "elements": "O O Si O O O O Si O O O Si O O O Si O Si Si O O O O O O O Si O Si Si O O O Si O O Si O Si O Si O O O O Si O O Si O Si O O O O Si O O Si O O Si Si O O Si Si O Si Si O O O Hf O Hf O Hf Hf Hf Hf Hf O O O O O Hf O O O O O O O Hf O Hf O Hf O Hf O O Hf O Hf O Hf O O O Hf O O O O Hf O O O O O Hf O Hf Hf O O O Hf O Hf O O O O Hf O Hf O O O O Al O Th O Th Th O Al Th O O O O O O O Th O O O O Th O", "tags": "01110110011110011111010011011001010100000110011000001100011110110000110111122212122222121112121122212221112212111122212212121121121111112222212111111111111111111111111", "positions_angstrom": [[8.967, 6.445, 8.065], [3.297, 8.684, 13.742], [2.857, 2.748, 11.326], [5.044, 6.962, 9.46], [9.405, 0.626, 7.951], [2.313, 0.747, 14.002], [9.2, 4.924, 10.183], [9.169, 3.607, 6.196], [5.308, 5.463, 5.237], [4.306, 5.299, 15.203], [7.574, 10.056, 13.374], [8.789, 6.418, 13.819], [5.83, 9.481, 10.311], [7.286, 8.563, 7.828], [1.901, 3.538, 7.478], [1.968, 9.707, 13.684], [8.252, 0.129, 10.185], [2.089, 4.372, 8.833], [9.586, 10.362, 9.343], [2.759, 9.616, 9.655], [4.008, 9.13, 7.317], [2.236, 3.285, 12.737], [6.119, 5.39, 7.669], [0.86, 5.498, 8.738], [3.604, 4.874, 9.166], [6.737, 0.854, 7.706], [3.455, 10.267, 8.313], [6.875, 4.169, 11.319], [1.812, 10.373, 10.74], [6.698, 5.622, 6.118], [3.082, 10.198, 5.155], [0.44, 0.334, 10.078], [2.336, 0.606, 7.489], [8.17, 1.062, 13.016], [7.866, 4.524, 5.77], [6.839, 1.638, 12.192], [9.377, 0.523, 6.324], [7.292, 7.122, 5.762], [1.704, 3.716, 5.875], [3.676, 7.601, 5.022], [1.979, 0.696, 5.894], [1.542, 9.523, 12.104], [9.236, 3.752, 12.51], [3.804, 6.419, 7.202], [4.608, 0.813, 8.835], [7.587, 8.954, 14.639], [4.519, 2.918, 11.606], [8.884, 2.026, 5.871], [8.414, 7.812, 8.739], [9.402, 3.874, 7.781], [4.685, 5.792, 8.393], [0.396, 0.261, 5.746], [1.973, 3.384, 10.141], [9.703, 1.074, 12.575], [2.661, 4.949, 5.312], [9.754, 5.168, 8.686], [0.123, 4.007, 5.513], [8.211, 6.113, 12.375], [6.126, 2.756, 11.201], [5.573, 7.632, 11.938], [7.566, 7.474, 10.086], [7.172, 8.71, 6.194], [8.396, 4.715, 11.546], [4.931, 3.09, 7.305], [8.358, 9.813, 5.825], [4.127, 9.036, 5.701], [3.829, 6.07, 5.619], [2.122, 2.226, 5.318], [6.009, 7.829, 10.396], [5.585, 1.936, 8.054], [5.762, 9.239, 5.528], [9.687, 8.75, 9.05], [9.772, 2.59, 18.634], [0.73, 2.669, 17.117], [5.901, 10.338, 17.936], [4.177, 9.951, 22.194], [0.675, 6.07, 23.674], [2.424, 2.115, 23.298], [7.694, 8.823, 18.147], [7.672, 4.707, 22.204], [5.926, 6.241, 19.486], [2.425, 7.367, 23.302], [9.415, 6.118, 21.722], [7.677, 8.515, 23.729], [9.413, 0.867, 21.711], [0.675, 8.513, 23.725], [4.368, 2.156, 19.616], [0.674, 4.704, 22.2], [7.778, 9.66, 16.071], [0.789, 7.527, 19.182], [6.112, 8.355, 14.488], [5.928, 8.837, 21.913], [7.45, 2.11, 19.224], [2.424, 6.116, 21.719], [9.135, 7.554, 17.43], [4.304, 8.868, 18.176], [7.672, 3.262, 23.727], [7.674, 9.953, 22.194], [9.421, 3.591, 21.91], [9.306, 0.909, 19.603], [9.424, 8.837, 21.91], [0.674, 9.952, 22.196], [7.669, 0.82, 23.668], [0.645, 5.105, 20.158], [9.582, 6.426, 19.569], [0.688, 10.673, 20.029], [9.42, 2.116, 23.296], [5.923, 3.59, 21.913], [2.581, 0.88, 19.6], [5.926, 6.119, 21.721], [7.576, 4.799, 19.96], [3.26, 8.059, 16.693], [6.19, 4.838, 15.882], [5.997, 7.704, 17.919], [4.176, 0.817, 23.667], [2.426, 3.588, 21.908], [0.675, 3.26, 23.72], [3.952, 3.727, 18.331], [5.922, 0.868, 21.709], [4.175, 8.512, 23.725], [7.618, 10.128, 20.053], [2.425, 8.838, 21.91], [4.24, 10.1, 20.052], [5.926, 7.366, 23.307], [9.318, 10.108, 18.146], [9.727, 5.773, 16.281], [5.923, 2.113, 23.297], [4.027, 7.41, 19.506], [6.068, 3.339, 14.674], [0.667, 0.82, 23.667], [5.927, 0.93, 19.667], [5.526, 5.081, 17.879], [2.3, 6.193, 19.571], [7.762, 7.413, 19.691], [0.924, 6.754, 16.414], [2.172, 2.496, 18.522], [7.672, 6.07, 23.684], [9.424, 7.368, 23.306], [4.172, 3.26, 23.727], [4.175, 4.704, 22.201], [2.422, 0.865, 21.714], [10.252, 5.848, 14.19], [4.175, 6.07, 23.676], [1.972, 3.178, 15.538], [6.717, 0.235, 9.37], [8.317, 1.786, 14.482], [0.678, 9.148, 17.088], [4.188, 4.908, 20.083], [5.208, 9.568, 12.841], [6.747, 1.515, 16.084], [2.542, 5.093, 17.959], [8.224, 3.67, 18.615], [10.62, 2.721, 13.822], [8.808, 7.986, 14.227], [9.33, 5.072, 18.141], [2.584, 10.098, 18.081], [5.216, 0.752, 14.599], [2.721, 1.14, 11.228], [7.873, 5.811, 15.124], [4.678, 2.662, 16.752], [3.812, 2.609, 14.514], [0.462, 0.915, 16.445], [10.033, 3.794, 15.915], [6.306, 2.144, 9.725], [1.073, 8.959, 14.814], [2.679, 6.785, 15.069], [7.416, 3.552, 16.992]]}, "run_times": ["melt and quench of 2 cells with the learned potential PET-MAD, 64 runs (167 atoms): 3,600 to 5,682 s each on 4 vCPUs (AMD EPYC).", "r²SCAN relaxation, 127 runs (167 atoms): 162 to 1,112 s each on 16 vCPUs (AMD EPYC, Intel Xeon).", "HSE06 single point, 4 runs (167 atoms): 688 to 862 s each on 16 vCPUs (AMD EPYC, Intel Xeon)."]}